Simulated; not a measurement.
{"formula": "CaAu", "space_group": "Cmcm", "property": "phonon-limited electrical resistivity", "method": {"name": "Harmonic phonons and their coupling to the electrons by linear response in r²SCAN, without spin–orbit coupling, and then the Boltzmann equation, whose result our own script scales to the converged plasma energy", "program": "dft", "known_error": "In our tests it gave 0.35 to 1.6 times the measured resistivities of 37 compounds, and typically 0.85 times."}, "notes": ["The mesh of phonons stands for a supercell 11 Å wide. The electrons' smearing of 0.4 eV, with which the phonons were calculated, can hide a weak charge-density wave. For the sums over the Fermi surface, the phonons and their coupling were interpolated onto a much denser mesh.", "The resistivity that is given without an axis is the inverse of the conductivity's mean over directions, the mean free path is a mean too, and the plasma energy a root mean square.", "In our tests on 20 superconductors, λ in r²SCAN was typically 1.5 times the value inferred from experiment."], "caution": "Some of these results are doubtful; see the notes after them.", "values": {"resistivity_300K_microohm_cm": 15, "resistivity_by_axis_300K_microohm_cm": {"a": 22, "b": 19, "c": 10}, "resistivity_rise_300K_percent_per_K": 0.35, "resistivity_77K_microohm_cm": 3.1, "resistivity_of_8nm_wire_along_best_of_three_axes_300K_microohm_cm": 18, "current_weighted_mean_free_path_300K_nm": 11, "drude_lifetime_300K_fs": 14, "electronic_thermal_conductivity_by_wiedemann_franz_300K_W_per_m_K": 49, "plasma_energy_eV": 4.9, "plasma_energy_by_axis_eV": {"a": 4.1, "b": 4.4, "c": 6.0}, "root_mean_square_fermi_speed_1e6_m_per_s": 0.58, "states_of_both_spins_at_fermi_level_per_eV_per_atom": 0.68, "electron_phonon_coupling_lambda": 0.35, "transport_electron_phonon_coupling": 0.33, "phonon_energy_below_which_half_of_the_transport_coupling_lies_meV": 7.6, "phonon_energy_below_which_half_of_the_resistivity_at_77K_lies_meV": 7.2}, "structure": {"cell": {"a": 3.99, "b": 11.037, "c": 4.58}, "sites": [["Ca", "4c", 0, 0.14, 0.25], ["Au", "4c", 0, 0.4197, 0.25]], "relaxed_in": "r²SCAN", "starting_structure": "a calculated one from the Materials Project"}, "ground_state": {"method": "r²SCAN", "program": "dft", "energy_above_hull_meV_per_atom": 0, "magnetic_order": "none"}, "notes_on_the_results": {"notes": ["The density of states is averaged over much less than 0.1 eV, and a mean over that range differs from it.", "In μΩ cm, the resistivity is 1207 times the transport coupling, λ_tr, over the square of the plasma energy in eV, times 0.98 for how fully 300 K excites the phonons, and times 0.92 for the rest: the current favours the states that scatter least, and the bands change within kT of the Fermi level. The rise with temperature and the value at 77 K are by Ziman's formula, which at 77 K lay 10 to 80% above the full Boltzmann equation in our tests.", "The wire is a square one along c, the best of three directions at right angles, whose walls scatter every electron diffusely. Wires in other directions may differ: in our two tests on cubic metals, they gave up to 7% more in NiAl, and about twice as much in ReO₃.", "The mean free path isn't scaled to the converged plasma energy, and its convergence with the mesh for the Fermi surface wasn't checked. With an eighth of the points on the mesh for the Fermi surface, the resistivity comes out 7% lower, and changes by up to 8% along single directions, and the wire's differs by 7%. That is usually mostly the coarser mesh's own error, and no error bar. The full mesh's density of states is within 3% of the converged one. The phonons' own mesh wasn't refined. The phonons were calculated directly at none of the wavevectors that would double the primitive cell, so an instability there could be missed.", "The Fermi level lies on a narrow peak, where the density of states is 28% above its mean over about 0.2 eV either way. The smeared phonons don't feel that peak, and scattering would wash it out, so λ may be too high. Spin–orbit coupling is left out, which may matter with Au."]}, "run_times": {"this_property": ["r²SCAN single point (4 atoms, 100 k-points): 6 s on 4 vCPUs (AMD EPYC).", "r²SCAN relaxation (4 atoms, 420 k-points, 5 steps): 17 s on 4 vCPUs (AMD EPYC).", "r²SCAN relaxation (4 atoms, 2,112 k-points, 5 steps): 18 s on 16 vCPUs (AMD EPYC).", "r²SCAN DFPT electron–phonon coupling with its ground state, Boltzmann resistivity and Eliashberg equations (4 atoms, 405 k-points, 15-point q-mesh, 7,680-point fine k- and q-mesh): 22 min on 60 vCPUs (Intel Xeon).", "Together these used 22 vCPU-hours."]}}